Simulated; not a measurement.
{"formula": "LiIn5Cl6", "space_group": "C2/m", "property": "band gap", "method": {"name": "HSE06, without phonons or spin–orbit coupling, but for the values that name the coupling", "program": "dft", "known_error": "In our tests on 31 oxides and halides of Zn, Cd, Ga, In, Ge, Sn or Sb, HSE06's gap was nearly always narrower than the measured one, by 0.55 eV on average."}, "notes": ["Coordinates of k are in the reciprocal axes of the conventional cell."], "values": {"band_gap_eV": 1.08, "gap_type": "indirect", "valence_top_at": "zone-boundary point k = (0.5, 0.5, −0.5)", "conduction_bottom_at": "Γ", "least_direct_gap_eV": 1.34, "least_direct_gap_at": "Γ", "band_gap_with_spin_orbit_eV": 1.06}, "structure": {"cell": {"a": 8.164, "b": 11.294, "c": 7.086, "beta": 102.42}, "sites": [["Li", "2a", 0, 0, 0], ["In", "2d", 0, 0.5, 0.5], ["In", "4g", 0, 0.3489, 0], ["In", "4h", 0, 0.1939, 0.5], ["Cl", "4i", 0.1821, 0, 0.6926], ["Cl", "8j", 0.1879, 0.1526, 0.188]], "relaxed_in": "r²SCAN+rVV10", "starting_structure": "a calculated one from the Alexandria database"}, "ground_state": {"method": "r²SCAN+rVV10", "program": "dft", "energy_above_hull_meV_per_atom": 52, "band_gap_eV": 0.78, "magnetic_order": "none"}, "notes_on_the_results": {"notes": ["The gap with spin–orbit coupling is HSE06's, less the 0.02 eV that the coupling takes from the gap in r²SCAN on this structure."]}, "run_times": {"this_property": ["HSE06 single point with band energies (12 atoms, 45 k-points, bands at 3 k-points): 17 s on 16 vCPUs (Intel Xeon).", "r²SCAN single point, 2 runs (12 atoms): 11 s (36 k-points) and 23 s (128 k-points) on 4 vCPUs (Intel Xeon).", "r²SCAN single point with band energies (12 atoms, 84 k-points, bands at 125 k-points): 13 s on 16 vCPUs (Intel Xeon).", "r²SCAN single point with band energies (12 atoms, 84 k-points, bands at 27 k-points): 23 s on 4 vCPUs (Intel Xeon).", "r²SCAN+SOC single point with band energies (12 atoms, 45 k-points, with a search for the band edges over many further k-points): 16 s on 16 vCPUs (Intel Xeon).", "Together these used 16 vCPU-minutes.", "Of these, the runs added for a study of the band edges with spin–orbit coupling (methods run: r²SCAN, r²SCAN+SOC) used 12 vCPU-minutes.", "A calculation may also rest on runs that weren't added for it."]}}